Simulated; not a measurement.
{"formula": "Y3UN4", "space_group": "I4/mmm", "property": "relaxed structure and formation energy", "method": {"name": "r²SCAN", "program": "dft", "known_error": "On compounds of Pa to Cm in our tests, with or without rVV10, it missed over 50 measured formation enthalpies by 0.07 to 0.08 eV per atom and 147 volumes by 2.2% on average. Its competing phases and elements may have used any of our builds. Put on one zero, their energies agreed within 0.13 meV per atom in nine of ten, but about one magnetic run in fifty ended in another state."}, "notes": ["A learned potential took the relaxation's first steps, and DFT finished it. No distortion of lower symmetry was looked for, except any that an order of spins or orbitals brings, so the crystal may be unstable against one.", "The values with spin–orbit coupling rest on a further run, with no atom moved and the spins started along c. All the others leave it out. With Pa to Cm we haven't tested the coupling's effect on the formation energy against measurement, and it can differ much between functionals and between programs.", "The hull is built from a list of measured and predicted phases of these elements, in the same method. Most of those were relaxed by a learned potential and then loosely by DFT, which in a few left the potential's cell as it was.", "In our tests the cohesive energies of 22 transition metals missed by 0.4 eV per atom on average, and a compound carries its elements' errors in proportion.", "In our tests the cohesive energies of Th to Cm missed by up to 1 eV per atom.", "The states at the Fermi level are averaged over about 0.1 eV.", "A label such as Y1 counts that element's sites, in the structure's order.", "The formation energy is relative to hcp Y (ferromagnetic in r²SCAN, unlike the real metal; the moments lower that metal by about 40 meV per Y atom), α-U and N₂ molecules.", "Our list of phases has no other structure of this formula, so none was compared.", "A partly filled 5f shell has several states in r²SCAN, and a calculation can end in one that is up to 0.1 eV per atom above the lowest, with another gap and another ranking of the magnetic orders. In our tests, r²SCAN's volumes for metals with moments on uranium ran from 4% too small to 7% too large. In our tests against measurement, r²SCAN bound U₂N₃ too strongly, by 0.12 to 0.15 eV per atom, though it had UN's formation energy right.", "The moments on uranium are the spins alone, without the orbital moment, which opposes the spin and is usually as large or larger. The real moments on uranium, and their order, may be quite different, and in many such metals they vanish.", "Uranium has no stable isotope, so this crystal is radioactive.", "r²SCAN can give a metal moments that are too large, or that the real one lacks, and can choose the wrong order."], "caution": "Some of these results are doubtful; see the notes after them.", "values": {"formation_energy_eV_per_atom": -1.854, "energy_above_hull_meV_per_atom": 16, "cohesive_energy_eV_per_atom": 6.48, "band_gap_eV": 0.0, "states_at_fermi_level_per_eV_per_atom": 0.29, "unenhanced_sommerfeld_coefficient_mJ_per_K2_per_mol_of_atoms": 0.68, "density_g_per_cm3": 7.94, "volume_Å3_per_atom": 14.67, "magnetic_order": "ferromagnetic", "kind_of_order_is_decided_in_this_method": false, "net_moment_μB_per_formula_unit": 1.81, "formation_energy_with_spin_orbit_eV_per_atom": -1.866, "band_gap_with_spin_orbit_eV": 0.0, "states_at_fermi_level_with_spin_orbit_per_eV_per_atom": 0.31, "dimensions_of_bonding": 3, "is_polar": false, "nearest_neighbours_Å": {"U–N": 2.31, "Y–N": 2.43}, "neighbours": {"Y1": "6 N (4 at 2.45 and 2 at 2.56 Å), 8 Y at 3.46 Å and 4 U at 3.47 Å [YN₆ octahedron]", "Y2": "6 N (2 at 2.43 and 4 at 2.46 Å), 8 Y (4 at 3.46 and 4 at 3.47 Å) and 4 U at 3.46 Å [YN₆ octahedron]", "U": "6 N (2 at 2.31 and 4 at 2.45 Å) and 12 Y (8 at 3.46 and 4 at 3.47 Å) [UN₆ octahedron]", "N1": "4 Y (2 at 2.43 and 2 at 2.45 Å) and 2 U at 2.45 Å", "N2": "1 U at 2.31 Å and 5 Y (4 at 2.46 and 1 at 2.56 Å)"}, "lowest_mixture_of_other_formulas": [{"formula": "Y5UN6", "space_group": "C2/m", "share_of_atoms": 0.9, "formation_energy_eV_per_atom": -1.909, "structure_is_from": "Alexandria"}, {"formula": "UN", "space_group": "R-3m", "share_of_atoms": 0.1, "formation_energy_eV_per_atom": -1.516, "structure_is_from": "the Materials Project"}], "energy_above_that_mixture_meV_per_atom": 16}, "structure": {"cell": {"a": 4.909, "c": 9.738}, "sites": [["Y", "2a", 0, 0, 0], ["Y", "4d", 0, 0.5, 0.25], ["U", "2b", 0, 0, 0.5], ["N", "4c", 0, 0.5, 0], ["N", "4e", 0, 0, 0.2626]], "relaxed_in": "r²SCAN", "before_relaxation": {"source": "a calculated one, made by putting other elements into a structure from the Materials Project or the Crystallography Open Database and relaxing it with the learned potential PET-OMat", "space_group": "I4/mmm", "cell": {"a": 4.89, "c": 9.727}, "sites": [["Y", "2a", 0, 0, 0], ["Y", "4d", 0, 0.5, 0.25], ["U", "2b", 0, 0, 0.5], ["N", "4c", 0, 0.5, 0], ["N", "4e", 0, 0, 0.27]]}}, "notes_on_the_results": {"notes": ["Through its 6 N, Y1 shares edges with 8 Y and 4 U, and corners with 4 Y (Y–N–Y 180°) and 2 U. Through its 6 N, Y2 shares edges with 8 Y and 4 U, and corners with 6 Y (Y–N–Y 174 to 180°). Through its 6 N, U shares edges with 12 Y, and corners with 2 Y and 4 U (U–N–U 180°).", "The magnetic order is undecided, since an order that lay near or below parallel spins in rougher runs has no final run on this structure.", "A distortion to a lower symmetry shifts atoms by up to 0.02 Å, which is averaged out in the structure that is given.", "Its electrons could fill whole bands, but these overlap the next by at least 1.79 eV. DFT can miss strong correlation in the 5f bands of uranium, so the real states at the Fermi level may be quite different."]}, "run_times": {"relaxation_and_ground_state": ["r²SCAN single point, 6 runs (8 atoms, spin-polarised): from 12 s (75 k-points) to 64 s (800 k-points) on 4 vCPUs, summing to 2.6 min.", "r²SCAN single point (8 atoms, 720 k-points, spin-polarised): 3.5 min on 16 vCPUs (Intel Xeon).", "r²SCAN relaxation, 6 runs (spin-polarised): from 55 s (8 atoms, 400 k-points, 6 steps) to 20 min (16 atoms, 400 k-points, 6 steps) on 16 vCPUs (Intel Xeon), summing to 44 min.", "r²SCAN single point, 3 runs (light settings): from 10 s (8 atoms, 245 k-points) to 30 s (16 atoms, 144 k-points, spin-polarised) on 4 vCPUs, summing to 50 s.", "r²SCAN single point, 4 runs (16 atoms, spin-polarised): from 11 s (144 k-points, light settings) to 36 s (400 k-points) on 16 vCPUs, summing to 83 s.", "r²SCAN single point with band energies (8 atoms, 720 k-points, bands at 542 k-points, spin-polarised): 3.2 min on 16 vCPUs (Intel Xeon).", "r²SCAN single point with density of states (8 atoms, 147 k-points, 1,176-point k-mesh for the density of states, spin-polarised): 15 s on 16 vCPUs (Intel Xeon).", "r²SCAN+SOC single point with density of states (8 atoms, 147 k-points, 1,176-point k-mesh for the density of states): 51 s on 16 vCPUs (Intel Xeon).", "Together these used 15 vCPU-hours."]}}